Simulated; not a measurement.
{"material": "amorphous Hf₅₀Ti₅₀ oxide", "family": "amorphous high-κ oxides", "design": {"base": "Hf", "second": "Ti", "second_percent": 50, "third": null, "third_percent": 0, "fourth": null, "fourth_percent": 0, "nitrogen": 0}, "nominal_atomic_percent": {"Hf": 16.67, "O": 66.67, "Ti": 16.67}, "method": "One cell of this glass, which learned potentials quenched from the melt and DFT then relaxed. One cell's values scatter about the glass's. Springs kept the hot anions from pairing. So fast a quench leaves more disorder than a real glass has, and the composition may really crystallise or unmix. VASP then calculated the cells in r²SCAN+rVV10 at one k-point, without spin. A learned potential proposes how the ions follow a strain or a field, and directions in which it slides are pinned. That can leave one cell's modulus a fifth too high. The moduli are Voigt's averages, an upper bound. Neighbours are counted within 1.32 times the cation's usual distance to its three nearest anions, and their means are over the cations. The mean bond length averages each kind of bond's median. The formation energy is from the elements' crystals and molecules, with no correction. The electrons' responses are plain r²SCAN's. The spectrum is of independent electrons on a finer mesh, with the empty bands raised by HSE06's shift. Tauc's line is fitted where α is 30,000 to 200,000 per cm, and no gap is given where it ends well below the cells' lowest transitions. The index is at 633 nm, from ε∞ in a finite field, with that spectrum's dispersion.", "check_against_measurements": {"summary": "Against measurements on dense films and bulk glasses of oxides and oxynitrides, this method's mean error, and its root-mean-square error in a change, were: density 1% low and 5% (45 cases); Young's modulus 18% low and 21% (29 cases); index 1% high and 3% (34 cases); dielectric constant κ 3% low and 37% (76 cases); Tauc gap 13% low and 23% (31 cases, and 1 with no value). Over amorphous materials of all sorts, they were 1% high and 2% for 50 bond lengths, and 1% high and 13% for 53 coordination numbers. No formation energy or thermal conductivity was compared.", "properties": {"density": {"bar": "met", "least_change_taken_as_resolved": "12%"}, "Young's modulus": {"bar": "missed, with an error in a change of 21% (23% among films), against a bar of 11% and 64% for predicting no change", "least_change_taken_as_resolved": "26%"}, "refractive index": {"bar": "missed, with an error in a change of 4.1% among films, against a bar of 3.5% and 19% for predicting no change", "least_change_taken_as_resolved": "7%"}, "dielectric constant κ": {"bar": "missed, with an error in a change of 37% (45% among films), against a bar of 15% and 90% for predicting no change", "least_change_taken_as_resolved": "57%"}, "Tauc gap": {"bar": "missed, with an error in a change of 23%, against a bar of 9% and 39% for predicting no change", "least_change_taken_as_resolved": "26%"}, "mean bond length": {"bar": "missed, with an error in a change of 2.7% among films, against a bar of 2% and 22% for predicting no change", "least_change_taken_as_resolved": "4%"}, "mean coordination number": {"bar": "missed, with an error in a change of 13% (15% among films), against a bar of 10% and 69% for predicting no change", "least_change_taken_as_resolved": "17%"}}}, "atoms_in_the_cell": {"Hf": 17, "O": 68, "Ti": 17}, "density_g_per_cm3": 6.988, "youngs_modulus_gpa": 135.438, "mean_coordination": 6.088, "mean_bond_length_angstrom": 2.024, "formation_energy_ev_per_atom": -3.525, "static_dielectric_constant": 27.126, "refractive_index": 2.276, "tauc_gap_ev": 4.174, "bulk_modulus_gpa": 116.887, "shear_modulus_gpa": 51.817, "electronic_dielectric_constant": 4.94, "hse06_gap_between_levels_at_gamma_ev": 4.239, "failures": [], "structure_from_the_learned_potential": {"cubic_cell_side_angstrom": 10.558, "positions_angstrom": {"Hf": [[1.069, 4.909, 0.783], [4.567, 3.166, 0.467], [6.027, 8.753, 9.309], [8.66, 5.813, 5.81], [7.872, 1.417, 4.249], [3.577, 7.967, 7.324], [0.478, 9.738, 8.462], [8.742, 9.125, 5.596], [1.624, 2.239, 8.736], [0.529, 6.626, 3.816], [4.894, 0.495, 3.232], [1.054, 6.113, 8.302], [2.873, 8.538, 2.48], [2.526, 4.266, 6.118], [5.898, 7.938, 4.421], [3.24, 10.393, 10.293], [2.459, 2.704, 3.077]], "O": [[9.82, 1.932, 3.975], [8.881, 1.205, 9.899], [3.98, 10.094, 1.602], [1.912, 9.047, 0.724], [4.994, 5.13, 0.135], [1.468, 2.924, 4.899], [7.862, 5.207, 0.778], [1.557, 8.094, 7.961], [7.334, 5.498, 7.55], [6.705, 1.888, 7.966], [2.963, 4.19, 1.535], [0.868, 5.255, 5.317], [3.707, 4.184, 4.127], [5.216, 0.115, 9.725], [10.311, 5.596, 9.915], [9.929, 7.582, 5.118], [3.305, 1.125, 4.342], [5.362, 6.355, 3.239], [2.946, 2.433, 7.051], [9.023, 10.123, 3.849], [8.668, 3.71, 8.77], [6.749, 5.116, 5.162], [3.054, 9.304, 5.943], [10.459, 1.646, 7.755], [9.396, 5.351, 3.927], [7.362, 10.064, 8.39], [0.977, 0.202, 5.204], [2.327, 5.842, 9.93], [1.313, 4.12, 7.855], [4.675, 3.361, 8.981], [3.135, 1.87, 10.18], [7.691, 7.191, 9.674], [4.773, 4.136, 6.442], [6.687, 9.912, 5.113], [9.69, 6.168, 7.576], [2.262, 0.224, 8.019], [0.589, 6.692, 1.736], [6.97, 8.318, 2.726], [5.663, 4.026, 2.277], [2.617, 6.722, 3.73], [4.147, 1.988, 2.138], [0.963, 8.866, 3.179], [9.091, 2.678, 1.434], [9.626, 9.461, 7.223], [0.934, 0.551, 10.006], [9.85, 10.299, 1.508], [5.646, 7.629, 0.451], [6.905, 0.569, 2.648], [8.89, 7.917, 1.472], [4.794, 6.961, 5.839], [0.709, 3.057, 10.496], [6.536, 2.426, 0.35], [5.464, 8.997, 7.335], [5.036, 6.64, 8.43], [4.695, 0.804, 6.725], [3.419, 6.922, 1.43], [5.87, 2.077, 4.615], [8.166, 0.978, 6.207], [9.153, 3.654, 6.022], [3.826, 8.557, 9.364], [1.183, 1.288, 2.305], [7.49, 7.537, 5.724], [2.746, 6.077, 7.067], [7.659, 3.328, 3.457], [7.269, 9.837, 0.328], [10.313, 8.507, 9.862], [4.399, 9.113, 3.782], [0.794, 4.131, 2.744]], "Ti": [[5.67, 5.72, 6.889], [4.146, 6.553, 10.252], [3.836, 5.622, 2.785], [2.715, 0.453, 6.056], [6.351, 0.075, 6.888], [8.005, 9.663, 1.957], [4.909, 2.576, 7.481], [10.272, 1.498, 0.607], [0.105, 8.507, 1.009], [10.374, 3.694, 4.373], [5.868, 3.87, 4.122], [7.351, 6.989, 0.917], [7.112, 0.924, 9.731], [8.63, 5.511, 9.056], [8.882, 2.439, 7.44], [0.303, 0.198, 3.57], [7.528, 3.548, 1.56]]}}, "structure_relaxed_by_dft": {"cubic_cell_side_angstrom": 10.546, "positions_angstrom": {"Hf": [[1.066, 4.894, 0.784], [4.566, 3.171, 0.459], [6.038, 8.724, 9.292], [8.664, 5.821, 5.814], [7.852, 1.429, 4.244], [3.565, 7.962, 7.314], [0.463, 9.732, 8.455], [8.721, 9.137, 5.598], [1.634, 2.236, 8.725], [0.518, 6.661, 3.821], [4.883, 0.5, 3.222], [1.056, 6.11, 8.305], [2.859, 8.55, 2.467], [2.524, 4.264, 6.111], [5.889, 7.929, 4.415], [3.228, 10.373, 10.27], [2.465, 2.707, 3.076]], "O": [[9.805, 1.926, 3.956], [8.875, 1.184, 9.874], [3.952, 10.107, 1.6], [1.911, 9.019, 0.701], [5.01, 5.132, 0.108], [1.455, 2.921, 4.903], [7.863, 5.199, 0.785], [1.551, 8.089, 7.954], [7.329, 5.51, 7.561], [6.7, 1.885, 7.942], [2.971, 4.198, 1.539], [0.874, 5.266, 5.307], [3.68, 4.174, 4.126], [5.215, 0.112, 9.718], [10.3, 5.582, 9.914], [9.908, 7.586, 5.135], [3.303, 1.134, 4.337], [5.374, 6.273, 3.291], [2.946, 2.422, 7.025], [8.986, 10.111, 3.83], [8.671, 3.698, 8.749], [6.769, 5.103, 5.183], [3.059, 9.302, 5.927], [10.459, 1.619, 7.746], [9.401, 5.359, 3.93], [7.348, 10.055, 8.38], [0.96, 0.187, 5.198], [2.33, 5.836, 9.936], [1.328, 4.114, 7.855], [4.675, 3.351, 8.956], [3.134, 1.87, 10.174], [7.686, 7.186, 9.67], [4.752, 4.145, 6.432], [6.659, 9.9, 5.092], [9.686, 6.151, 7.581], [2.267, 0.22, 8.011], [0.602, 6.676, 1.739], [6.936, 8.289, 2.701], [5.676, 4.002, 2.235], [2.607, 6.74, 3.735], [4.151, 1.997, 2.131], [0.937, 8.853, 3.16], [9.076, 2.647, 1.436], [9.59, 9.41, 7.244], [0.953, 0.548, 9.996], [9.833, 10.283, 1.497], [5.639, 7.635, 0.461], [6.89, 0.576, 2.644], [8.882, 7.894, 1.498], [4.795, 6.954, 5.84], [0.707, 3.048, 10.471], [6.532, 2.429, 0.325], [5.459, 8.98, 7.322], [5.042, 6.65, 8.432], [4.685, 0.795, 6.718], [3.444, 6.929, 1.45], [5.864, 2.107, 4.611], [8.172, 0.948, 6.186], [9.144, 3.649, 6.019], [3.826, 8.537, 9.354], [1.196, 1.265, 2.309], [7.479, 7.538, 5.706], [2.755, 6.071, 7.071], [7.664, 3.351, 3.453], [7.273, 9.821, 0.326], [10.283, 8.489, 9.85], [4.398, 9.096, 3.758], [0.788, 4.083, 2.723]], "Ti": [[5.657, 5.717, 6.904], [4.136, 6.553, 10.241], [3.804, 5.634, 2.809], [2.692, 0.458, 6.037], [6.335, 0.065, 6.874], [7.987, 9.647, 1.968], [4.904, 2.573, 7.447], [10.251, 1.494, 0.59], [0.095, 8.49, 1.009], [10.363, 3.698, 4.36], [5.889, 3.904, 4.094], [7.336, 6.981, 0.928], [7.089, 0.911, 9.716], [8.619, 5.503, 9.054], [8.881, 2.424, 7.431], [0.277, 0.216, 3.556], [7.514, 3.543, 1.555]]}}, "run_times": ["melt and quench on the learned potential PET-MAD-S 1.6, 6 runs (102 atoms): 5,687 to 14,822 s each on 4 vCPUs (Intel Xeon).", "r²SCAN+rVV10 relaxation in VASP, 6 runs (102 atoms): 399 to 1,999 s each on 16 vCPUs (AMD EPYC, Intel Xeon).", "r²SCAN response to a field in VASP, 4 runs (102 atoms): 1,159 to 2,016 s each on 16 vCPUs (AMD EPYC, Intel Xeon).", "r²SCAN+rVV10 force constants in VASP, 4 runs (102 atoms): 757 to 1,000 s each on 16 vCPUs (AMD EPYC, Intel Xeon).", "r²SCAN+rVV10 elastic constants in VASP, 6 runs (102 atoms): 985 to 2,666 s each on 16 vCPUs (AMD EPYC, Intel Xeon).", "HSE06 levels in VASP, 4 runs (102 atoms): 201 to 255 s each on 16 vCPUs (AMD EPYC, Intel Xeon).", "r²SCAN optical spectrum in VASP, 4 runs (102 atoms): 689 to 934 s each on 16 vCPUs (AMD EPYC, Intel Xeon)."]}